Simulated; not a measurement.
{"material": "amorphous La₆₁Nb₃₉ oxide", "nominal_atomic_percent": {"La": 21.11, "Nb": 13.49, "O": 65.4}, "how_its_cells_were_made": "The learned potential PET-MAD-S 1.6 cooled 6 melts of about 99 atoms (starting temperature 3700 to 4400 K) at 81 to 97 K/ps, with its pressure corrected to DFT's, to 45% of their starting temperature, and then to 300 K in a few ps. VASP, in r²SCAN+rVV10 without spin, then relaxed each glass's atoms and volume at 0 K. Springs kept the hot anions from pairing. So fast a quench leaves more disorder than a real glass has, and the composition may really crystallise or unmix.", "cell": "Number 1 of 6. One cell's values scatter about the glass's.", "atoms_in_the_cell": {"La": 21, "Nb": 13, "O": 64}, "structure": {"method": "A learned potential's quench, last relaxed in r²SCAN+rVV10 by our DFT code.", "cubic_cell_side_angstrom": 11.444, "positions_angstrom": {"La": [[5.69, 1.18, 11.43], [5.68, 10.25, 4.73], [5.38, 6.38, 3.51], [9.03, 2.71, 9.15], [7.67, 4.4, 1.19], [2.03, 2.8, 9.61], [3.86, 5.54, 6.94], [2.17, 8.51, 2.33], [8.15, 8.81, 2.21], [10.95, 5.08, 6.92], [11.41, 4.44, 1.01], [7.96, 7.67, 6.17], [4.23, 2.6, 4.38], [5.27, 6.86, 10.62], [2.29, 10.93, 5.53], [7.68, 10.09, 9.27], [2.82, 10.06, 10.21], [10.99, 9.45, 11.28], [2.09, 0.92, 1.73], [7.66, 3.75, 5.3], [10.52, 10.42, 4.2]], "Nb": [[10.88, 2.53, 3.93], [10.72, 6.98, 3.31], [9.16, 6.81, 9.89], [5.8, 3.45, 8.93], [4.14, 0.86, 8.06], [11.33, 0.41, 8.03], [3.84, 4.0, 0.93], [9.6, 1.43, 0.74], [7.73, 0.72, 3.2], [5.14, 9.62, 1.23], [1.94, 5.29, 4.09], [5.0, 8.62, 7.57], [1.41, 6.32, 9.95]], "O": [[8.84, 8.74, 10.98], [4.51, 2.5, 1.8], [5.3, 4.42, 5.38], [4.01, 2.99, 8.05], [1.35, 8.19, 10.26], [0.59, 4.6, 10.23], [1.17, 9.45, 4.11], [9.07, 1.57, 4.26], [4.35, 9.11, 2.97], [0.21, 6.07, 4.83], [3.16, 0.66, 3.77], [3.09, 6.65, 4.59], [6.12, 10.33, 11.09], [10.85, 6.77, 10.8], [0.4, 0.95, 3.78], [3.33, 0.95, 10.06], [6.26, 8.29, 9.08], [9.49, 0.37, 8.22], [6.51, 10.75, 2.28], [4.4, 10.45, 8.46], [8.68, 0.73, 10.73], [7.61, 1.87, 1.62], [7.74, 6.13, 10.9], [4.4, 3.39, 10.68], [5.29, 5.29, 1.12], [3.31, 4.64, 2.85], [8.84, 5.54, 6.06], [5.81, 1.31, 8.99], [6.85, 8.06, 4.06], [11.44, 11.04, 6.33], [9.97, 2.93, 2.31], [2.06, 3.22, 0.65], [2.87, 5.77, 11.0], [9.62, 5.91, 2.31], [11.37, 2.31, 8.42], [4.0, 11.17, 0.95], [0.45, 10.77, 9.43], [3.83, 8.53, 0.3], [2.29, 4.18, 5.54], [5.39, 5.25, 8.78], [2.16, 0.77, 7.72], [0.79, 3.69, 3.26], [8.12, 10.52, 4.19], [6.95, 3.26, 10.43], [9.52, 3.28, 11.37], [11.39, 1.25, 0.39], [7.21, 3.29, 7.68], [7.11, 4.83, 3.34], [1.59, 5.88, 8.13], [9.7, 8.07, 4.47], [6.27, 7.99, 1.28], [6.35, 1.43, 4.22], [5.56, 7.15, 6.47], [4.48, 0.78, 6.22], [6.67, 9.64, 6.87], [3.74, 7.66, 8.61], [1.01, 6.36, 2.44], [9.06, 7.98, 8.4], [9.41, 11.34, 1.99], [10.49, 3.26, 5.6], [10.79, 8.53, 2.15], [9.54, 5.24, 8.88], [1.45, 10.24, 0.95], [3.97, 9.36, 6.08]]}}, "density": {"method": "The volume that VASP's r²SCAN+rVV10 gave after the learned potential's quench.", "known_error": "It was 4% from the measured density (root mean square) in 45 oxide glasses and dense films.", "g_per_cm3": 5.7}, "thermal_conductivity": {"method": "Calculated by the harmonic theory of Allen and Feldman, in r²SCAN+rVV10 without spin, by our plane-wave PAW DFT code. That relaxed the cell's atoms again at its volume, to 0.003 eV/Å, and found its force constants by perturbation theory, at 500 eV and Γ. They were interpolated to 4×4×4 wavevectors, with the long-ranged forces of the Born charges. A mode's diffusivity sums its couplings to the others by the heat flux, and we gave that sum's delta function a Gaussian's standard deviation of 0.94 meV, which is four spacings of the lower half of the modes. The modes have Bose–Einstein statistics, and the structure is frozen at every temperature. Anharmonicity, the long free paths of sound waves, any electrons' heat and a film's interfaces are left out.", "known_error": "It usually reads low, and it failed its check on films. For about 55 bulk oxide glasses at room temperature, it gave a median 0.8 of the measured value, and 0.65 to 1.1 for eight in ten. About a quarter of those were measured as diffusivities, which we multiplied by our own heat capacities. For 19 oxide and nitride films the median was 0.8 too, but that range was 0.5 to 1.6, and it predicted the changes between one laboratory's films no better than assuming none. In–Zn and In–Ga–Zn oxides read 0.45 to 0.75, and no oxide of Hf or Zr could be checked. Other temperatures are nearly unchecked, and the cold values can be much lower still, as Si₃N₄'s was at 100 K.", "at_300_k_w_per_m_k": 0.721, "along_x_y_and_z_at_300_k_w_per_m_k": [0.762, 0.703, 0.698], "by_temperature_w_per_m_k": {"100 K": 0.4, "150 K": 0.526, "200 K": 0.615, "250 K": 0.677, "300 K": 0.721, "400 K": 0.775, "500 K": 0.805, "600 K": 0.823}}, "dielectric_response": {"method": "Perturbation theory in r²SCAN+rVV10 by our DFT code, on a shifted 2×2×2 mesh, with the ions' part from the harmonic modes at Γ. One soft mode can dominate that part in a cell.", "known_error": "These weren't themselves checked against measurements. In 356 oxide cells both constants were a median 2% above those of a method in VASP, whose static constant erred by about 25% against measured oxides. That one was 1.6 to 1.8 times too high for five of nine films with much La or Zr, and only 0.4 to 0.6 of the four highest measured constants, those of Nb₂O₅, SrTa₂O₆, LaLuO₃ and a bismuth borate.", "electronic_dielectric_constant": 4.33, "static_dielectric_constant": 28.5, "mean_born_charges_e": {"La": 4.27, "Nb": 5.58, "O": -2.53}}, "run_times": ["r²SCAN+rVV10 relaxation, perturbation theory with a field and Allen–Feldman sums in our DFT code (98 atoms): 610 s on 16 vCPUs (AMD EPYC)."]}